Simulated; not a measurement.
{"formula": "KPt5", "space_group": "P6/mmm", "property": "plasma frequency and Fermi velocity", "method": {"name": "r²SCAN", "program": "The DFT code and BoltzTraP2 26.3.1", "known_error": "In our tests on 28 metals, its plasma frequencies missed the measured ones by 13% in the median and were mostly too high, most of all in the magnets Fe and FeSn, at 1.7 and 2.6 times the measured."}, "notes": ["BoltzTraP2 interpolated the bands from 363 irreducible k-points. The sums over the Fermi surface are at 300 K, without spin–orbit coupling. The plasma frequency is Drude's, unscreened. All electrons are taken to have one mean free path λ, which isn't calculated. Correlations that make electrons heavier are left out."], "structure": {"cell": {"a": 5.471, "c": 4.305}, "sites": [["K", "1a", 0, 0, 0], ["Pt", "2c", "1/3", "2/3", 0], ["Pt", "3g", 0.5, 0, 0.5]], "relaxed_in": "r²SCAN", "starting_structure": "a calculated one from the Open Quantum Materials Database"}, "values": {"plasma_frequency_eV": 4.86, "rms_fermi_velocity_1e5_m_per_s": 4.64, "resistivity_times_mean_free_path_1e-16_ohm_m2": 10.7, "lowest_plasma_frequency_eV": 4.57, "highest_plasma_frequency_eV": 5.41, "resistivity_times_mean_free_path_along_best_axis_1e-16_ohm_m2": 8.58, "resistivity_times_mean_free_path_along_worst_axis_1e-16_ohm_m2": 12.2}, "ground_state": {"method": "r²SCAN", "program": "dft", "energy_above_hull_meV_per_atom": 32, "magnetic_order": "none"}, "notes_on_the_results": {"notes": ["The plasma frequency is 4.57 eV in the ab plane and 5.41 along c, with a root mean square of 4.86. On their own k-mesh, these sums have 0.78 states per eV and atom at the Fermi level.", "The resistivity times λ is 12.2 × 10⁻¹⁶ Ω m² in the ab plane and 8.58 along c, with a harmonic mean of 10.7."]}, "run_times": {"this_property": ["r²SCAN single point with band energies, 4 runs (6 atoms, 441 k-points): from 9 s (bands at 152 k-points) to 48 s (bands at 320 k-points) on 4 vCPUs (Intel Xeon), summing to 2.0 min.", "r²SCAN single point with band energies (6 atoms, 441 k-points, bands at 363 k-points): 9 s on 16 vCPUs (Intel Xeon).", "BoltzTraP2, band interpolation and Boltzmann transport, 3 runs (6 atoms, 7 bands): from 7 s (152 irreducible k-points) to 8 s (72 irreducible k-points) on 4 vCPUs (AMD EPYC), summing to 22 s.", "Together these used 12 vCPU-minutes."]}}